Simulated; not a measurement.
{"formula": "Fe3Al2Si3O12", "space_group": "Ia-3d", "property": "the elastic constants, and the bulk, shear and Young's moduli", "method": {"name": "small strains, starting from the crystal as relaxed in AM05", "program": "VASP 6.6.1", "run_in": "AM05", "as_run": ["VASP strained the relaxed crystal, in AM05."], "in_general": "The cell is strained slightly along each independent direction, its atoms are relaxed, and the elastic constants are read from the stresses, in the ground state's own method and magnetic order. The moduli are Hill's means for a dense polycrystal at 0 K. They say how a perfect crystal gives at first, and nothing of when it yields or breaks. Our DFT code, VASP or ABINIT gives the forces and stresses, and our own scripts fit the constants to them. Outside our DFT code they also relax the atoms, and they correct VASP's stress for its cutoff.", "caveats": ["The ground state's runs didn't search the filling of the open d or f shell, so a state of lower energy, perhaps with a gap, may have been missed."]}, "notes": ["VASP strained the relaxed crystal, in AM05."], "values": {"bulk_modulus_in_GPa": null, "shear_modulus_in_GPa": null, "Young's_modulus_in_GPa": null}, "structure": {"cell": {"a": 11.503}, "sites": [["Fe", "24c", 0.125, 0, 0.25], ["Al", "16a", 0, 0, 0], ["Si", "24d", 0.375, 0, 0.25], ["O", "96h", 0.0338, 0.0511, 0.6526]], "relaxed_in": "AM05", "starting_structure": "a measured one from the Crystallography Open Database"}, "notes_on_the_results": {"notes": ["Stiffness: no result. A strained cell's calculation didn't finish."]}, "run_times": {"this_calculation": ["The learned potential PET-OMat, finite-difference Hessian to precondition DFT's relaxation, 2 runs (80 atoms): 22 s each on 4 vCPUs (Intel Xeon).", "VASP, AM05 relaxation in a fixed cell for the elastic constants, unfinished (80 atoms, 6×6×6 k-mesh, spin-polarised): 10 h on 32 vCPUs (Intel Xeon).", "Together these used 320 vCPU-hours."]}}